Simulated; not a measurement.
{"film": "amorphous In–Ga–Zn oxide (In:Ga:Zn = 5:1:3)", "defect": "one added H", "method": "Plane-wave PAW DFT in VASP 6.6.1, with the potentials In_d, Ga_d_GW, Zn, O and H, at 450 eV, in a periodic amorphous cell of about 72 metal atoms, made self-consistent at the one k-point (¼, ¼, ¼). Each run begins with a rough one in PBEsol, which in a charged cell gives a BRMIX warning, as it starts from neutral atoms. Every run is a single point at a structure that r²SCAN relaxed in our DFT code, in a cell that a learned potential had quenched. A defect's structure is a minimum from a search about one site. It needn't be the lowest there, nor its charge the stable one. The cell has one defect for about 100 O, and a uniform background cancels any charge. Its O are matched to the perfect film's by the least movement, which also names any vacant site, and a distance from the defect is from the nearest of that site and its H. r²SCAN and LAK are meta-GGAs, and HSE06 is a screened hybrid. A shift is a core electron's binding energy, as XPS sees it, less its element's mean in the perfect cell. An initial-state shift has no hole, and is that of the depth of r²SCAN's 1s level, for the metals too. A shift with the hole comes from the cost in total energy of taking an electron from one atom's O 1s, In 3d, Ga 2p or Zn 2p shell and out of the cell, while the valence electrons relax, without spin, and the atoms and the other core electrons are held. That cost less the 1s level's depth is set against its mean over eight O, or two atoms of that metal, drawn at random from the perfect cell, and the difference is added to the initial-state shift. A defect's cell is aligned with the perfect one on the levels of the half of the atoms that lie furthest from the defect. The atoms described are any hydroxyl's O, the nearest metal to any H on metal and, where electrons are trapped, the nearby metal or pair of metals whose spheres gain most s electrons in r²SCAN. Beside an H, those must also match the metals that hold the electrons in our DFT code. If that leaves no O or no metal, the most changed one is added, which is that within 4 Å whose 1s level the defect moves most, up or down. In, Ga and Zn count as bonded to O within 2.65, 2.35 and 2.5 Å, and to H within 2.45, 2.2 and 2.25, and H to O within 1.3.", "film's_making": "The film is modelled by 6 cubic, periodic and stoichiometric cells of 168 atoms, with no surface and no hydrogen of their own. A learned potential cooled each from a melt, at 10 K/ps from 1,900 to 700 K, at no pressure. 2 more of this film's cells were dropped for beginning to crystallise. r²SCAN relaxed the cells to zero pressure, though a cube keeps a shear stress of about 1 GPa, and aged them: it put a vacancy (neutral, and +2) or a proton at each O, or a hydride beside each metal atom, relaxed, undid that and relaxed again, and kept any form that was over 0.04 eV lower with no O–O or metal–metal bond. A wider search can still find lower ones. A sputtered or ALD film isn't made so, and its structure may differ.", "known_errors": "An initial-state shift can have the wrong sign beside a defect: in our first 450 or so defects, r²SCAN's hole added 0.4 to 1.0 eV at a hydroxyl, and took 0.3 to 1.0 eV from a metal with trapped electrons, 0.2 ± 0.1 from a hydride's metal and 0.1 ± 0.2 from an O beside a vacancy. Beside a charged defect that was alone, with no free carriers, the shifts would be roughly 0.2 eV higher for each positive charge and lower for each negative one, which can be 100% of them, and that isn't added. The few drawn atoms leave the zero of the shifts with a hole unsure by about 0.04 eV, or 8% of a shift of 0.5 eV. In five defects' cells, a cutoff of 600 eV or four k-points moved r²SCAN's shifts by at most 0.01 eV, or 2% of their mean size. Between gases, such shifts were within about 5% of those of PySCF with all electrons, though each metal had only two or three gases. No larger cell was tried, and no second code has repeated a film.", "lab_check": "Against hydroxyls' measured O 1s shifts in eight crystalline hydroxides and oxyhydroxides, r²SCAN's were 14% (0.16 eV) off on average, mostly too small, which passes our bar of 25%. LAK's and HSE06's were 12% off. In amorphous InGaZnO₄, ZnGa₂O₄ and ZnAl₂O₄, seven separations of O 1s from a metal's line, less the same in that metal's own oxide, were 92% (0.23 eV) off in r²SCAN, which misses that bar, though the sources themselves scatter by 0.1 to 0.3 eV. The shifts of metal–metal bonds in GaSe and InSe had the right sign and were 33% too small, but are too few for a test. No shift at a vacancy or a hydride was checked.", "series": "XPS shifts: added H atoms in amorphous In–Ga–Zn oxide (In:Ga:Zn = 5:1:3)", "cell": {"name": "cell 6, site 143", "atoms_with_no_defect": "In40 Ga8 Zn24 O96", "side_Å": 12.89, "film's_density_g/cm³": 6.31}, "charge": "−1", "hydrogen_is": "a hydroxyl", "atoms_within_4_Å_of_the_defect_or_described_below,_by_their_numbers_in_this_cell,_xyz_in_Å": "H 168: 0.00 0.00 0.00; O 120: 0.97 0.25 0.02; O 96: -1.58 -0.45 -0.31; Zn 69: -1.72 1.53 0.42; Zn 53: 0.83 1.57 -1.60; In 23: 1.78 -1.72 0.02; O 114: -1.16 2.08 -1.30; Zn 64: -1.56 -2.19 0.53; Ga 44: -1.63 -0.46 -2.20; In 5: 1.23 1.57 2.12; O 77: -0.16 0.37 -3.00; O 74: -0.55 2.80 1.48; O 162: 0.06 -3.39 -0.08; O 143: -1.40 -1.80 2.52; O 76: 1.77 -2.26 -2.03; O 148: 1.67 -2.49 1.92; In 39: -0.86 0.01 3.49; O 102: 1.41 3.26 -0.66; O 105: -1.25 -2.26 -2.67; O 122: 2.64 0.61 -2.62", "about_this_form": ["This form is a minimum in r²SCAN, but not in HSE06. Relaxing it in HSE06 in our DFT code led to another structure, with a move of 0.6 Å. All values here, HSE06's included, are at r²SCAN's structure.", "A wider search in r²SCAN has since found a lower form at this site and charge.", "In r²SCAN this form's highest filled level lies over the conduction edge or within 0.3 eV of it, so in a larger cell the band may take its electrons.", "Its H is bonded as at charge +1, and metals nearby trap the two further electrons. Except in Ga-rich films with no In, such forms nearly always lie over their site's form at +1 in HSE06, even with the Fermi level at the conduction edge.", "The film doesn't go back once this defect is undone, so its changes include a lasting rearrangement."], "atoms": [{"line": "O 1s of atom 120", "is": "a hydroxyl's O", "neighbours_(and_how_many_O_each_metal_has)": "Zn at 2.09 Å (5 O), In at 2.13 Å (5 O), In at 2.49 Å (5 O); H at 1.002 Å", "from_the_defect_Å": 1.0, "in_the_perfect_film": "Zn at 1.95 Å (4 O), In at 2.06 Å (5 O), In at 2.12 Å (5 O)", "moved_from_there_Å": 0.27, "initial-state_shift_in_r²SCAN_eV": 0.88, "of_which_the_change_from_the_perfect_film_eV": 0.99, "shift_with_the_hole_eV": {"r²SCAN": 1.26, "LAK": 1.38, "HSE06": 1.22}}, {"line": "In 3d of atom 39", "is": "a metal with a share of the trapped electrons", "neighbours": "O at 2.08, 2.10, 2.13 and 2.30 Å; nearest metal In at 2.94 Å", "from_the_defect_Å": 3.59, "in_the_perfect_film": "O at 2.06, 2.08, 2.08, 2.15 and 2.22 Å; nearest metal Zn at 3.20 Å", "moved_from_there_Å": 0.43, "s_electrons_gained_in_r²SCAN": 0.1, "initial-state_shift_in_r²SCAN_eV": -0.1, "of_which_the_change_from_the_perfect_film_eV": 0.23, "shift_with_the_hole_eV": {"r²SCAN": -0.83, "LAK": -0.92, "HSE06": -0.93}}, {"line": "In 3d of atom 5", "is": "a metal with a share of the trapped electrons", "neighbours": "O at 2.15, 2.26, 2.27, 2.31 and 2.49 Å; nearest metal Zn at 2.87 Å", "from_the_defect_Å": 2.91, "in_the_perfect_film": "O at 2.08, 2.10, 2.12, 2.16 and 2.32 Å; nearest metal Zn at 2.77 Å", "moved_from_there_Å": 0.36, "s_electrons_gained_in_r²SCAN": 0.09, "initial-state_shift_in_r²SCAN_eV": 0.24, "of_which_the_change_from_the_perfect_film_eV": 0.16, "shift_with_the_hole_eV": {"r²SCAN": -0.53, "LAK": -0.57, "HSE06": -0.66}}], "other_atoms_within_4_Å": {"columns": "the atom (and its neighbours), its distance from the defect in Å, its initial-state shift in r²SCAN, and the change in that from the perfect film, in eV", "rows": ["O 96 (GaZn2) 1.67 0.13 -0.32", "Zn 69 (4 O) 2.34 0.11 -0.08", "Zn 53 (5 O, was 4 O) 2.39 -0.05 -0.22", "In 23 (5 O) 2.48 0.21 0.15", "O 114 (GaZn2, was InGaZn) 2.71 -0.69 -0.31", "Zn 64 (4 O) 2.74 0.03 -0.31", "Ga 44 (4 O) 2.78 0.03 -0.14", "O 77 (InGaZn2) 3.03 -0.09 -0.36", "O 74 (In2Zn2) 3.21 0.15 -0.27", "O 162 (In4Zn) 3.39 0.16 -0.20", "O 143 (In2Zn2) 3.40 0.21 -0.08", "O 76 (In3Zn) 3.51 0.14 0.00", "O 148 (In3) 3.56 -0.36 -0.01", "O 102 (In2Zn2) 3.61 -0.24 -0.15", "O 105 (InGa2) 3.71 -0.28 -0.17", "O 122 (In2Zn2) 3.76 -0.06 -0.30"]}, "initial-state_shifts_in_r²SCAN_of_the_cell's_95_O_other_than_a_hydroxyl's": {"mean_change_from_the_perfect_film_of_the_11_within_4_Å_eV": -0.2, "greatest_eV": {"here": 0.5, "at_the_same_sites_in_the_perfect_film": 0.65}, "number_over_+0.8_eV": {"here": 0, "at_the_same_sites_in_the_perfect_film": 0}}, "rough_addition_to_the_shifts_beside_the_defect_if_it_were_alone,_with_no_background_or_free_carriers,_as_a_point_charge_in_the_film's_calculated_static_permittivity_eV": -0.19, "mean_seconds_for_one_hole_on_16_vCPUs,_with_the_last_two_starting_from_r²SCAN's_orbitals": {"the start in PBEsol": 245, "r²SCAN": 421, "LAK": 523, "HSE06": 2904}, "run_times": ["r²SCAN ground state, with core levels and field gradients, in VASP, 2 runs (168 to 169 atoms): 742 to 766 s each on 16 vCPUs (AMD EPYC).", "single points with a core hole in r²SCAN, then LAK, then HSE06, in VASP, 3 runs (169 atoms): 3,750 to 4,755 s each on 16 vCPUs (AMD EPYC).", "LAK ground state, with core levels and field gradients, in VASP (169 atoms): 983 s on 16 vCPUs (Intel Xeon).", "HSE06 ground state, with core levels and field gradients, in VASP (169 atoms): 2,613 s on 16 vCPUs (Intel Xeon)."]}